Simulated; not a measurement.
{"formula": "Ca4SbPO", "space_group": "I4mm", "property": "band gap under pressure", "method": {"name": "r²SCAN, from cells of slightly less and more volume with the shape and atoms relaxed, at 0 K", "program": "dft", "known_error": "In our tests of r²SCAN on nine mostly stiff crystals without moments, the gap's dE/d ln V was on average 1.0 eV from the measured one and its dE/dP 7 meV per GPa, though a soft crystal's error per GPa can be many times that."}, "notes": ["The slopes leave out spin–orbit coupling, which can change them.", "The remaining notes are on the crystal's structure and ground state.", "The gap in r²SCAN is typically 20 to 30% too narrow, by our tests.", "With spin–orbit coupling a gap in r²SCAN is usually too narrow, so it needn't be nearer the real one than the gap without."], "structure": {"cell": {"a": 4.565, "c": 16.026}, "sites": [["Ca", "2a", 0, 0, 0], ["Ca", "2a", 0, 0, 0.3506], ["Ca", "4b", 0, 0.5, 0.1572], ["Sb", "2a", 0, 0, 0.8033], ["P", "2a", 0, 0, 0.5309], ["O", "2a", 0, 0, 0.1444]], "relaxed_in": "r²SCAN", "starting_structure": "a calculated one from the Open Quantum Materials Database"}, "values": {"gap_slope_with_pressure_meV_per_GPa": -27.6, "gap_slope_with_log_volume_eV": 1.53, "least_direct_gap_slope_with_log_volume_eV": 1.25, "hydrostatic_bulk_modulus_GPa": 55.4}, "ground_state": {"method": "r²SCAN", "program": "dft", "energy_above_hull_meV_per_atom": 5, "band_gap_eV": 1.52, "band_gap_with_spin_orbit_eV": 1.39, "magnetic_order": "none"}, "notes_on_the_results": {"notes": ["With 2% less and more volume (steps of 0.02 in ln V), and the shape and atoms relaxed, the pressure changes by +1.15 and −1.06 GPa, which is a bulk modulus of 55.4 GPa. Each 1% of volume changes a by 0.30% and c by 0.40%.", "The r²SCAN gap changes by −32 meV when squeezed and by +29 meV when stretched, so dE/d ln V is 1.53 eV and dE/dP is −27.6 meV per GPa.", "The least direct gap changes by −26 meV when squeezed and by +24 meV when stretched, so its dE/d ln V is 1.25 eV and its dE/dP is −22.6 meV per GPa."]}, "run_times": {"this_property": ["r²SCAN relaxation in a fixed cell, 5 runs (7 atoms, 243 k-points): from 11 s (1 step) to 36 s (5 steps) on 4 vCPUs (AMD EPYC), summing to 1.8 min.", "r²SCAN single point with band energies, 3 runs (7 atoms, 75 k-points): from 11 s (bands at 30 k-points) to 13 s (bands at 40 k-points) on 4 vCPUs (AMD EPYC), summing to 37 s.", "Together these used 9.7 vCPU-minutes."]}}